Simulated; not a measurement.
{"formula": "KLiBaCl4", "space_group": "P2_1/m", "property": "refractive index and optical absorption", "method": {"name": "r²SCAN+rVV10 by independent particles, moved to HSE06's gap, without excitons, local fields, phonons or spin–orbit coupling", "program": "dft", "known_error": "In our tests on 54 crystals with direct gaps over 1.2 eV, it missed the refractive index measured below the gap by 3% on average, while Abbe numbers were about a quarter too high, and absorption near the edge was often only half the measured."}, "notes": ["The onsets rest on HSE06's gap, which is too narrow in such halides, and leave out excitons, which lower a real edge and so take back part of that error. In our tests on five, that gap lay from 1.5 eV under the measured edge of absorption to 0.3 above it.", "The remaining notes are on the crystal's structure and ground state.", "The gap of a halide in r²SCAN+rVV10 is typically 25 to 35% too narrow, by our tests."], "structure": {"cell": {"a": 6.48, "b": 6.827, "c": 8.946, "beta": 110.88}, "sites": [["K", "2e", 0.1822, 0.25, 0.0374], ["Li", "2e", 0.7665, 0.25, 0.1983], ["Ba", "2e", 0.283, 0.25, 0.5793], ["Cl", "2e", 0.5696, 0.25, 0.3683], ["Cl", "2e", 0.6057, 0.25, 0.9257], ["Cl", "4f", -0.0135, 0.4967, 0.7191]], "relaxed_in": "r²SCAN+rVV10", "starting_structure": "a calculated one from the Alexandria database"}, "values": {"refractive_index_at_long_wavelengths": 1.68, "electronic_permittivity": 2.81, "refractive_index_at_589_nm": 1.7, "refractive_index_at_589_nm_by_polarisation": {"along b": 1.69, "nearly perpendicular to the bc plane": 1.69, "at 4° from c": 1.71}, "birefringence_at_long_wavelengths": 0.026, "birefringence_at_589_nm": 0.028, "abbe_number": 47, "onset_of_direct_absorption_at_1_per_μm_eV": 6.75, "onset_above_band_gap_eV": 0.35, "onset_of_direct_absorption_at_10_per_μm_eV": 7.37, "direct_absorption_at_589_nm_per_μm": 0, "efficiency_of_an_ideal_solar_cell_0.5_μm_thick_by_direct_absorption_percent": 0.0}, "ground_state": {"method": "r²SCAN+rVV10", "program": "dft", "energy_above_hull_meV_per_atom": 40, "magnetic_order": "none"}, "notes_on_the_results": {"notes": ["Every transition is moved up by 0.73 eV, which makes the least direct gap 6.40 eV, as in HSE06. That is also its band gap.", "The transition across r²SCAN+rVV10's least direct gap, at Γ, is weak: its Kane energy 2|p|²/m is 0.81 eV, as a mean over polarisations. The first transition at that point whose mean Kane energy is 1 eV or more lies 0.32 eV higher.", "Direct absorption that is under 1 per μm, but can still matter in a thick piece, begins at the least direct gap of 6.40 eV.", "Some polarisation reaches 1 per μm at 6.46 eV, and at 6.97 eV all of them do, a spread of 0.52 eV. The first polarisation lies along b and the last along c, 90° apart. In between, the strongest absorption falls back to 1.8 per μm, at 6.78 eV.", "Up to 13 eV, the mean ε₂, smoothed by 0.1 eV, has peaks of 4.1 at 9.0 eV and 3.5 at 11.1 eV."]}, "run_times": {"this_property": ["HSE06 single point with band energies (14 atoms, 20 k-points, bands at 7 k-points): 16 s on 16 vCPUs (Intel Xeon).", "r²SCAN+rVV10 single point with independent-particle optics (14 atoms, 48 k-points, 24-point k-mesh for the optics, 133 bands, k·p interpolation between the k-points): 2.7 min on 4 vCPUs (Intel Xeon).", "r²SCAN+rVV10 single point with independent-particle optics (14 atoms, 48 k-points, 1 k-point for the optics, 52 empty bands): 51 s on 4 vCPUs (Intel Xeon).", "Together these used 18 vCPU-minutes."]}}